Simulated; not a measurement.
{"formula": "CaLaPd5As2", "space_group": "P4/mmm", "property": "relaxed structure and formation energy", "method": {"name": "r²SCAN", "program": "dft", "known_error": "On compounds other than oxides and halides in our tests, it missed measured formation enthalpies by 0.06 eV per atom and volumes by 1.6% on average. Its competing phases and elements may have used any of our builds. Put on one zero, their energies agreed within 0.13 meV per atom in nine of ten, but about one magnetic run in fifty ended in another state."}, "notes": ["The hull is built from a list of measured and predicted phases of these elements, in the same method. Most of those were relaxed by a learned potential and then loosely by DFT, which in a few left the potential's cell as it was.", "In our tests the cohesive energies of 22 transition metals missed by 0.4 eV per atom on average, and a compound carries its elements' errors in proportion.", "The states at the Fermi level are averaged over about 0.1 eV.", "A label such as Pd1 counts that element's sites, in the structure's order.", "Our list of phases has no other structure of this formula, so none was compared."], "values": {"formation_energy_eV_per_atom": -0.839, "energy_above_hull_meV_per_atom": 64, "cohesive_energy_eV_per_atom": 4.42, "band_gap_eV": 0.0, "states_at_fermi_level_per_eV_per_atom": 0.22, "unenhanced_sommerfeld_coefficient_mJ_per_K2_per_mol_of_atoms": 0.53, "density_g_per_cm3": 8.59, "volume_Å3_per_atom": 18.49, "magnetic_order": "none", "dimensions_of_bonding": 3, "is_polar": false, "nearest_neighbours_Å": {"Pd–As": 2.47, "Ca–Pd": 2.92, "Pd–Pd": 2.92, "La–Pd": 3.28}, "neighbours": {"Ca": "12 Pd (8 at 2.92 and 4 at 3.07 Å) [cuboctahedron]", "La": "8 Pd at 3.28 Å and 8 As at 3.33 Å", "Pd1": "8 Pd at 2.92 Å, 4 Ca at 3.07 Å and 2 As at 3.13 Å", "Pd2": "2 As at 2.47 Å (123° apart), 2 Ca at 2.92 Å, 6 Pd (2 at 2.92 and 4 at 3.07 Å) and 2 La at 3.28 Å", "As": "5 Pd (4 at 2.47 and 1 at 3.13 Å), 1 As at 2.55 Å and 4 La at 3.33 Å"}, "lowest_mixture_of_other_formulas": [{"formula": "Ca3Pd20As6", "space_group": "Fm-3m", "share_of_atoms": 0.333, "formation_energy_eV_per_atom": -0.57, "structure_is_from": "Alexandria"}, {"formula": "Ca2Pd6As", "space_group": "R-3m", "share_of_atoms": 0.31, "formation_energy_eV_per_atom": -0.716, "structure_is_by_analogy": true}, {"formula": "LaPdAs", "space_group": "P6_3/mmc", "share_of_atoms": 0.31, "formation_energy_eV_per_atom": -1.398, "structure_is_from": "the Materials Project"}, {"formula": "CaLaPd2As2", "space_group": "P-3m1", "share_of_atoms": 0.046, "formation_energy_eV_per_atom": -1.245, "structure_is_from": "Alexandria"}], "energy_above_that_mixture_meV_per_atom": 64}, "structure": {"cell": {"a": 4.345, "c": 8.812}, "sites": [["Ca", "1a", 0, 0, 0], ["La", "1b", 0, 0, 0.5], ["Pd", "1c", 0.5, 0.5, 0], ["Pd", "4i", 0, 0.5, 0.2212], ["As", "2h", 0.5, 0.5, 0.3551]], "relaxed_in": "r²SCAN", "before_relaxation": {"source": "a calculated one from the Alexandria database", "space_group": "P4/mmm", "cell": {"a": 4.346, "c": 8.983}, "sites": [["Ca", "1a", 0, 0, 0], ["La", "1b", 0, 0, 0.5], ["Pd", "1c", 0.5, 0.5, 0], ["Pd", "4i", 0, 0.5, 0.2227], ["As", "2h", 0.5, 0.5, 0.3582]]}}, "notes_on_the_results": {"notes": ["DFT reaches this structure both by itself and after a learned potential has taken the relaxation's first steps. No distortion of lower symmetry was looked for, except any that an order of spins or orbitals brings, so the crystal may be unstable against one.", "Through its 8 As, La shares faces with 4 La, and edges with 4 La. That count leaves out Ca and Pd.", "The formation energy is relative to fcc Ca, double hcp La, fcc Pd (ferromagnetic in r²SCAN, unlike the real metal; the moments lower that metal by about 10 meV per Pd atom) and black As (not its usual form).", "No lower state came from starting with parallel spins."]}, "run_times": {"relaxation_and_ground_state": ["The learned potential PET-MAD, first guess at the structure, which DFT may not use (9 atoms): 10 s on 4 vCPUs (Intel Xeon).", "r²SCAN single point, 6 runs (9 atoms): from 9 s (192 k-points, light settings) to 22 s (192 k-points, spin-polarised, light settings) on 4 vCPUs (AMD EPYC), summing to 83 s.", "r²SCAN relaxation, 2 runs (9 atoms): 11 s (100 k-points, 4 steps) and 24 s (216 k-points, 7 steps) on 4 vCPUs (AMD EPYC).", "r²SCAN single point with band energies (9 atoms, 294 k-points, bands at 144 k-points): 8 s on 16 vCPUs (AMD EPYC).", "Together these used 11 vCPU-minutes."]}}